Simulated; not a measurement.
{"formula": "Dy6FeTe2", "space_group": "P-62m", "property": "plasma frequency and Fermi velocity", "method": {"name": "r²SCAN+rVV10", "program": "Our DFT code and BoltzTraP2 26.3.1", "known_error": "In our tests on 28 metals, its plasma frequencies missed the measured ones by 13% in the median and were mostly too high, most of all in the magnets Fe and FeSn, at 1.7 and 2.6 times the measured."}, "notes": ["BoltzTraP2 interpolated the bands from 510 irreducible k-points. The sums over the Fermi surface are at 300 K, without spin–orbit coupling. The plasma frequency is Drude's, unscreened. All electrons are taken to have one mean free path λ, which isn't calculated. Correlations that make electrons heavier are left out.", "These are the figures of the magnetic order that is given, and can change much with that order.", "The remaining notes are on the crystal's structure and ground state.", "Dy is calculated as trivalent, with its 4f electrons held in the core, so their moment and levels are left out. Its PAW file is pslibrary's, regenerated with an added f projector that was set by agreement with VASP.", "The ground state's values with spin–orbit coupling are our DFT code's without it, plus the changes that VASP finds in r²SCAN, since our DFT code can't add it with our PAW files that hold 4f electrons in the core.", "r²SCAN+rVV10 can give a metal moments that are too large, or that the real one lacks, and can choose the wrong order."], "structure": {"cell": {"a": 8.253, "c": 3.996}, "sites": [["Dy", "3f", 0.4004, 0, 0], ["Dy", "3g", 0.7622, 0, 0.5], ["Fe", "1a", 0, 0, 0], ["Te", "2d", "1/3", "2/3", 0.5]], "relaxed_in": "r²SCAN+rVV10", "starting_structure": "a measured one from the Crystallography Open Database"}, "values": {"plasma_frequency_eV": 1.64, "rms_fermi_velocity_1e5_m_per_s": 1.89, "resistivity_times_mean_free_path_1e-16_ohm_m2": 41.3, "lowest_plasma_frequency_eV": 1.24, "highest_plasma_frequency_eV": 2.23, "resistivity_times_mean_free_path_along_best_axis_1e-16_ohm_m2": 23.0, "resistivity_times_mean_free_path_along_worst_axis_1e-16_ohm_m2": 68.7, "spin_polarisation_of_current_percent": -30}, "ground_state": {"method": "r²SCAN+rVV10", "program": "our DFT code", "energy_above_hull_meV_per_atom": 3, "magnetic_order_without_4f_moments": "ferromagnetic"}, "notes_on_the_results": {"notes": ["The plasma frequency is 1.24 eV in the ab plane and 2.23 along c, with a root mean square of 1.64.", "The resistivity times λ is 68.7 × 10⁻¹⁶ Ω m² in the ab plane and 23.0 along c, with a harmonic mean of 41.3.", "The mean plasma frequency is 0.97 eV for the majority spin and 1.32 eV for the minority spin, which add in squares. In these sums the two spins have 0.34 and 0.42 states per eV and atom, with root-mean-square velocities of 1.67 and 2.05 × 10⁵ m/s. With one relaxation time, the current's spin polarisation is 30%, in favour of the minority spin.", "The remaining notes are on the crystal's structure and ground state.", "Its lanthanide's own metal may have a lower magnetic order or stacking than we have counted, which could raise the energy above the hull slightly."]}, "run_times": {"this_property": ["Our DFT code, r²SCAN+rVV10 single point with band energies, 7 runs (9 atoms, 468 k-points, spin-polarised): from 42 s (bands at 49 k-points) to 85 s (bands at 320 k-points) on 16 vCPUs (AMD EPYC), summing to 7.1 min.", "BoltzTraP2, band interpolation and Boltzmann transport, 4 runs (9 atoms): from 4 s (15 bands, 49 irreducible k-points) to 7 s (15 bands, 510 irreducible k-points) on 4 vCPUs (AMD EPYC), summing to 20 s.", "Together these used 1.9 vCPU-hours."]}}